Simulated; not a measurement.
{"formula": "Mg4Sc3Si8O24", "space_group": "P2", "property": "relaxed structure and formation energy", "method": {"name": "r²SCAN", "program": "dft", "known_error": "On oxides and halides in our tests, it missed measured formation enthalpies by 0.07 eV per atom and volumes by 1% on average. Its competing phases and elements may have used any of our builds. Put on one zero, their energies agreed within 0.13 meV per atom in nine of ten, but about one magnetic run in fifty ended in another state."}, "notes": ["A learned potential took the relaxation's first steps, and DFT finished it. No distortion of lower symmetry was looked for, except any that an order of spins or orbitals brings, so the crystal may be unstable against one.", "The hull is built from a list of measured and predicted phases of these elements, in the same method. Most of those were relaxed by a learned potential and then loosely by DFT, which in a few left the potential's cell as it was.", "In our tests the cohesive energies of 22 transition metals missed by 0.4 eV per atom on average, and a compound carries its elements' errors in proportion.", "The states at the Fermi level are averaged over about 0.1 eV.", "A label such as Mg1 counts that element's sites, in the structure's order.", "Our list of phases has no other structure of this formula, so none was compared.", "The relaxed crystal is itself among the listed phases, one from the Materials Project.", "Without a U, r²SCAN can turn an insulating oxide or halide with moments into a metal.", "r²SCAN can give a metal moments that are too large, or that the real one lacks, and can choose the wrong order."], "caution": "Some of these results are doubtful; see the notes after them.", "structure": {"cell": {"a": 5.381, "b": 8.882, "c": 9.347, "beta": 90.52}, "sites": [["Mg", "1a", 0, 0, 0], ["Mg", "1a", 0, 0.3635, 0], ["Mg", "1b", 0, 0.876, 0.5], ["Mg", "1c", 0.5, 0.8363, 0], ["Sc", "1b", 0, 0.4865, 0.5], ["Sc", "1c", 0.5, 0.1947, 0], ["Sc", "1d", 0.5, 0.6894, 0.5], ["Si", "2e", 0.1668, 0.1893, 0.7094], ["Si", "2e", 0.1773, 0.6949, 0.7968], ["Si", "2e", 0.3173, 0.518, 0.204], ["Si", "2e", 0.3332, 0.0117, 0.2946], ["O", "2e", 0.0473, 0.5862, 0.1445], ["O", "2e", 0.0653, 0.0828, 0.3505], ["O", "2e", 0.1473, 0.3551, 0.6489], ["O", "2e", 0.154, 0.1881, 0.8845], ["O", "2e", 0.1622, 0.7015, 0.623], ["O", "2e", 0.1829, 0.8509, 0.8804], ["O", "2e", 0.3195, 0.5235, 0.375], ["O", "2e", 0.3184, 0.362, 0.1176], ["O", "2e", 0.3182, 0.8543, 0.379], ["O", "2e", 0.3287, 0.0024, 0.1202], ["O", "2e", 0.4206, 0.105, 0.6572], ["O", "2e", 0.4523, 0.6268, 0.8506]], "relaxed_in": "r²SCAN", "before_relaxation": {"source": "a calculated one from the Alexandria database", "space_group": "P2", "cell": {"a": 5.437, "b": 8.991, "c": 9.456, "beta": 90.41}, "sites": [["Mg", "1a", 0, 0, 0], ["Mg", "1a", 0, 0.3659, 0], ["Mg", "1b", 0, 0.8758, 0.5], ["Mg", "1c", 0.5, 0.8378, 0], ["Sc", "1b", 0, 0.4844, 0.5], ["Sc", "1c", 0.5, 0.1984, 0], ["Sc", "1d", 0.5, 0.6916, 0.5], ["Si", "2e", 0.1693, 0.1893, 0.7097], ["Si", "2e", 0.1799, 0.6952, 0.7968], ["Si", "2e", 0.315, 0.5193, 0.2047], ["Si", "2e", 0.3312, 0.0128, 0.294], ["O", "2e", 0.043, 0.5844, 0.1453], ["O", "2e", 0.0599, 0.0803, 0.3488], ["O", "2e", 0.1448, 0.3532, 0.6467], ["O", "2e", 0.157, 0.1901, 0.8848], ["O", "2e", 0.1643, 0.7024, 0.6232], ["O", "2e", 0.1834, 0.8499, 0.8818], ["O", "2e", 0.3182, 0.5256, 0.3756], ["O", "2e", 0.319, 0.3639, 0.1174], ["O", "2e", 0.3193, 0.8566, 0.3798], ["O", "2e", 0.3287, 0.0049, 0.1196], ["O", "2e", 0.4257, 0.1083, 0.6581], ["O", "2e", 0.4558, 0.6286, 0.8501]]}}, "values": {"formation_energy_eV_per_atom": -3.125, "energy_above_hull_meV_per_atom": 79, "cohesive_energy_eV_per_atom": 6.32, "band_gap_eV": 0.0, "states_at_fermi_level_per_eV_per_atom": 0.19, "unenhanced_sommerfeld_coefficient_mJ_per_K2_per_mol_of_atoms": 0.44, "density_g_per_cm3": 3.13, "volume_Å3_per_atom": 11.45, "magnetic_order": "ferrimagnetic", "kind_of_order_is_decided_in_this_method": false, "net_moment_μB_per_formula_unit": 0.06, "dimensions_of_bonding": 3, "is_polar": true, "nearest_neighbours_Å": {"Si–O": 1.58, "Sc–O": 1.98, "Mg–O": 2.0}, "neighbours": {"Mg1": "6 O (2 at 2.00, 2 at 2.09 and 2 at 2.16 Å) [MgO₆ octahedron, angles 79 to 97°]", "Mg2 and Mg4": "6 O (4 at 2.03 to 2.08 and 2 at 2.34 to 2.41 Å)", "Mg3": "6 O (2 at 2.07, 2 at 2.11 and 2 at 2.34 Å)", "Sc1": "6 O (2 at 1.98, 2 at 2.11 and 2 at 2.39 Å) [ScO₆ octahedron, uneven bonds, angles 74 to 108°]", "Sc2": "6 O (2 at 2.10, 2 at 2.14 and 2 at 2.25 Å) [ScO₆ octahedron, angles 81 to 99°]", "Sc3": "6 O (2 at 2.09, 2 at 2.11 and 2 at 2.16 Å) [ScO₆ octahedron, angles 82 to 97°]", "Si1, Si2, Si3 and Si4": "4 O at 1.58 to 1.67 Å [SiO₄ tetrahedron, angles 97 to 122°]", "O1, O2 and O12": "2 Si at 1.64 to 1.67 Å (138 to 141° apart) and 1 Mg at 2.34 to 2.41 Å", "O3": "1 Si at 1.58 Å and 1 Sc at 1.98 Å (Si–O–Sc 146°)", "O4 and O10": "1 Si at 1.63 to 1.64 Å, 2 Mg at 2.07 to 2.16 Å and 1 Sc at 2.14 to 2.25 Å", "O5": "1 Si at 1.63 Å, 1 Mg at 2.11 Å and 2 Sc at 2.16 and 2.39 Å", "O6": "1 Si at 1.59 Å and 2 Mg at 2.00 and 2.04 Å", "O7": "1 Si at 1.60 Å and 2 Sc at 2.11 Å", "O8 and O9": "1 Si at 1.60 to 1.61 Å, 1 Mg at 2.03 to 2.07 Å and 1 Sc at 2.09 to 2.10 Å", "O11": "2 Si at 1.62 and 1.64 Å (146° apart)"}, "shortest_distances_of_other_pairs_Å": {"Mg–Si": 2.85, "Mg–Mg": 3.06, "Mg–Sc": 3.08, "Si–Si": 3.09, "Sc–Sc": 3.24, "Sc–Si": 3.24}, "lowest_mixture_of_other_formulas": [{"formula": "MgSiO3", "space_group": "P2_1/c", "share_of_atoms": 0.513, "formation_energy_eV_per_atom": -3.069, "structure_is_from": "the Materials Project"}, {"formula": "Sc2Si2O7", "space_group": "C2/m", "share_of_atoms": 0.423, "formation_energy_eV_per_atom": -3.441, "structure_is_from": "the Materials Project"}, {"formula": "SiO2", "space_group": "P3_221", "share_of_atoms": 0.058, "formation_energy_eV_per_atom": -3.021, "structure_is_from": "the Materials Project"}, {"formula": "Si", "share_of_atoms": 0.006}], "energy_above_that_mixture_meV_per_atom": 79}, "notes_on_the_results": {"notes": ["Through its 6 O, each Mg shares edges with 0 to 3 Mg, 1 to 3 Sc and 0 to 2 Si, and corners with 4 to 6 Si. Through its 6 O, Sc1 shares edges with 1 Mg and 2 Sc, and corners with 6 Si. Through its 6 O, Sc2 shares edges with 5 Mg, and corners with 6 Si. Through its 6 O, Sc3 shares edges with 2 Mg and 2 Sc, and corners with 6 Si. Through its 4 O, each Si shares an edge with 0 to 1 Mg, and corners with 1 to 3 Mg, 2 to 3 Sc and 2 Si (Si–O–Si 138 to 146°).", "The formation energy is relative to hcp Mg, hcp Sc (ferromagnetic in r²SCAN, unlike the real metal; the moments lower that metal by about 40 meV per Sc atom), diamond Si and O₂ molecules.", "The magnetic order is undecided, since the lowest states are too close to rank with confidence.", "Its Fermi level lies about 0.2 eV above a gap of about 5.5 eV, with 1 electron between them for every 39 atoms. A functional without exact exchange, or a high symmetry, can spread out a carrier that the real crystal traps."]}, "run_times": {"relaxation_and_ground_state": ["The learned potential PET-MAD, first guess at the structure, which DFT may not use (39 atoms): 23 s on 4 vCPUs (AMD EPYC).", "r²SCAN single point, 21 runs: from 18 s (39 atoms, 60 k-points, light settings) to 4.5 min (78 atoms, 96 k-points, spin-polarised) on 16 vCPUs (AMD EPYC), summing to 33 min.", "r²SCAN relaxation (39 atoms, 90 k-points, spin-polarised, 7 steps): 2.0 min on 16 vCPUs (AMD EPYC).", "r²SCAN single point with band energies, 2 runs (39 atoms, 192 k-points, spin-polarised): 2.8 min (bands at 40 k-points) and 4.2 min (bands at 174 k-points) on 16 vCPUs (AMD EPYC).", "Together these used 11 vCPU-hours."]}}